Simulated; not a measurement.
{"title": "Cl* + H* → HCl(g), at an adatom and the nearest rest atom (Si–Cl and Si–H) on Si(111)-2×2 with adatoms", "sort": "recombinative desorption", "process": "epitaxy on Si from the vapour, or its doping, pretreatment or contamination", "equation": "Cl* + H* → HCl(g)", "surface": "Si(111)-2×2 with adatoms: one adatom over a second-layer atom (the T4 site) and one rest atom in each 2×2 unit, as a model of the clean face's larger reconstruction. It is clean but for the reacting site. The site is an adatom and the nearest rest atom (Si and Si), of which the first bears Cl and the second H. In the equation, * marks a group on the surface.", "series": [{"series": "recombinative desorption, as the face changes (reaction: Cl* + H* → HCl(g); crystal: Si; cover of the other sites: none)", "what_changes": "the face", "here": "(111)-2×2 with adatoms, at an adatom and the nearest rest atom (Si–Cl and Si–H)"}, {"series": "recombinative desorption, as the reaction changes (crystal: Si; face: (111)-2×2 with adatoms; cover of the other sites: none; site: an adatom and the nearest rest atom)", "what_changes": "the reaction", "here": "Cl* + H* → HCl(g), at an adatom and the nearest rest atom (Si–Cl and Si–H)"}, {"series": "recombinative desorption, as the crystal changes (reaction: Cl* + H* → HCl(g); face: (111)-2×2 with adatoms; cover of the other sites: none; site: an adatom and the nearest rest atom)", "what_changes": "the crystal", "here": "Si, at an adatom and the nearest rest atom (Si–Cl and Si–H)"}, {"series": "recombinative desorption, as the site's atoms change (reaction: Cl* + H* → HCl(g); crystal: Si; face: (111)-2×2 with adatoms; cover of the other sites: none; site: an adatom and the nearest rest atom)", "what_changes": "the site's atoms", "here": "at an adatom and the nearest rest atom (Si–Cl and Si–H)"}], "method": {"slab": "The slab has 8 atomic layers, and was built at the bulk's r²SCAN+rVV10 lattice constants. Its lowest two layers are held, as is the underside's ending of H. The top's reconstruction and cover were chosen, and weren't tested against others. For this record DFT relaxed all but the 36 held atoms of the slab's 113 (Si₉₉H₁₃Cl), in a periodic cell of 13.31 by 13.31 Å at 60° (1.54 nm²) that is 27.5 Å high.", "dft": "Plane-wave PAW DFT in our DFT code, with a cutoff of 510 eV (around which the plane waves fade out), a 2×2 mesh of k-points shifted from Γ by 0.5 and 0.5 of a step, Gaussian smearing of 0.02 eV and a dipole correction. Each gas is one molecule in a box, at the same cutoff. Structures were converged on r²SCAN+rVV10's own forces, to 0.03 eV/Å unless a doubt says otherwise, by our optimiser, in which a learned potential only chooses the next point. Each energy is then a single point with a search for lower electronic states, magnetic ones included. The values in HSE06-D3(BJ), rev-vdW-DF2 and RPBE are such single points on r²SCAN+rVV10's structures, and not those methods' own minima or saddles. RPBE has no dispersion term, so can put a state that dispersion binds, as it does a large adsorbed molecule, far too high.", "search": "Paths were searched with the potential PET-MAD (PET-MAD-S 1.6, learned from r²SCAN without spin), with D3(BJ) added. From 2 choices of reacting atoms it relaxed 96 poses with the bonds half made, tried to climb from 4 of them to saddles, and drove the bonds from 10 other starts, and found 14 paths, repeats included. One of the lowest paths was then tried in DFT. A lower path, or another reaction altogether, may exist.", "zero_point_terms": "They are harmonic, from the vibrations of 13 atoms at and around the reacting bonds, with all the others held. Each is for r²SCAN+rVV10's own states, and needn't suit a method whose value is between others."}, "known_errors": ["This sort of step missed our check against measurements. Against 6 measured barriers to the desorption of H₂ from Si, Ge and diamond, and of HCl and HBr from Ge, with zero-point terms added and the lowest of our mechanisms for each, r²SCAN+rVV10 was off by 0.33 eV on average (15% of their mean size), and too high in 4. On the same structures the error was 0.34 eV (15%) in HSE06-D3(BJ), 0.43 eV (19%) in rev-vdW-DF2, 0.49 eV (21%) in RPBE. Of 8 differences over 0.3 eV between those cases, r²SCAN+rVV10 had the right sign in 8, and was off by 0.63 eV (39%) on average. Most of the references rest on desorption peaks with an assumed prefactor, and are uncertain by about 15%. The largest misses, on diamond, are each for one mechanism. ", "In 94 random steps of this kind, a second search with two to four times the tries found a path more than 0.1 eV lower, or one with no barrier, in 6, where barriers averaged 1.0 eV. Six slower ones hadn't ended, and neither search can find a mechanism that wasn't among its routes.", "On our structures, mostly of non-metals, VASP's single points repeated 133 of r²SCAN+rVV10's barriers to 0.008 eV on average (1% of their mean size), and 159 reaction energies to 0.012 eV (1%). A finer k-mesh moved such values by under 0.01 eV on average (under 1%), and by 0.17 eV at most.", "Energies are electronic ones, extrapolated to no smearing, with no zero-point, thermal or entropy terms and no spin–orbit coupling. They hold for this slab and coverage, and the slab's size wasn't varied for this case."], "reacting_bonds": {"site_and_mechanism": "the two groups join and leave", "bonds_to_form": ["Cl113–H112"], "bonds_to_break": ["Si3–H112"], "bonds_free_to_break_or_stay": ["Si110–Cl113", "Si110–Si4"]}, "outcome": "No saddle was found. The path rose to a shallow minimum 2.28 eV above its start. So as far as it was followed, the step needs only the rise to the products apart. The rest of the way to the gas wasn't calculated.", "values": [{"quantity": "rise with no saddle", "definition": "The energy of the products apart less that of the surface before the step. r²SCAN+rVV10 found no saddle on the way. The other methods didn't test for one.", "eV": {"r²SCAN+rVV10": 2.68, "HSE06-D3(BJ)": 2.73, "rev-vdW-DF2": 2.42, "RPBE": 2.23}, "agreement": "The slab's 3 methods with dispersion span 0.31 eV, or 12% of r²SCAN+rVV10's value.", "zero_point_term_to_add_eV": {"r²SCAN+rVV10": -0.09}}, {"quantity": "reaction energy", "definition": "The energy of the products apart less that of the surface before the step. It's negative where the step releases energy. The surface after is the lowest of 2 relaxed forms.", "eV": {"r²SCAN+rVV10": 2.68, "HSE06-D3(BJ)": 2.73, "rev-vdW-DF2": 2.42, "RPBE": 2.23}, "agreement": "The slab's 3 methods with dispersion agree on the sign, and span 0.31 eV, or 12% of r²SCAN+rVV10's value. RPBE, without dispersion, has the same sign as r²SCAN+rVV10.", "zero_point_term_to_add_eV": {"r²SCAN+rVV10": -0.09}}, {"quantity": "reaction energy before anything leaves", "definition": "The energy of the path's end less that of the surface before the step.", "eV": {"r²SCAN+rVV10": 2.28, "HSE06-D3(BJ)": 2.3, "rev-vdW-DF2": 2.04, "RPBE": 2.11}, "agreement": "The slab's 3 methods with dispersion agree on the sign, and span 0.26 eV, or 11% of r²SCAN+rVV10's value. RPBE, without dispersion, has the same sign as r²SCAN+rVV10.", "zero_point_term_to_add_eV": {"r²SCAN+rVV10": -0.08}}, {"quantity": "desorption energy of what leaves", "definition": "The energy of the products apart less that of the path's end. It includes the surface's relaxation afterwards, and no barrier to it was searched for.", "eV": {"r²SCAN+rVV10": 0.4, "HSE06-D3(BJ)": 0.43, "rev-vdW-DF2": 0.38, "RPBE": 0.12}, "agreement": "The slab's 3 methods with dispersion agree on the sign, and span 0.05 eV, or 12% of r²SCAN+rVV10's value. RPBE, without dispersion, has the same sign as r²SCAN+rVV10.", "zero_point_term_to_add_eV": {"r²SCAN+rVV10": -0.01}}], "states": {"about": "All of these are r²SCAN+rVV10's, unless a key names another method. An atom's number is its place in the cell, and a bonded neighbour is any atom within about 1.3 times the sum of the covalent radii, which at a saddle can be a mere contact. Energies count from the surface before the step, with any arriving gas far away. Stiff vibrations are the harmonic ones above 1300 cm⁻¹, of the atoms around the reacting bonds alone. Bader's charges are left out where their basins were doubtful, and on a slab with covalent bonds between like atoms, where their signs can mislead. Löwdin's are on another scale, and are too positive by the electrons that their orbitals miss, as their mean shows. A slab's gap and edges are those of the whole thin slab at its k-points, surface states and underside included, so they aren't the material's own. Those points omit Γ, so they can overstate even the slab's gap, and serve only to compare states. Where a molecule has no bound empty level, its LUMO is a state of its box. The dipole is the whole cell's, and is positive where its positive end is on top.", "in_order": [{"state": "the surface before the step", "is": "a minimum", "energy_eV": 0.0, "lengths_Å": {"Cl113–H112": 4.8, "Si3–H112": 1.49, "Si110–Cl113": 2.07, "Si110–Si4": 2.46}, "stiff_vibrations_per_cm": [2156], "bonded_neighbours_Å": {"Si3": "H112 1.49, Si15 2.34, Si14 2.34, Si17 2.34", "Si4": "Si16 2.37, Si13 2.41, Si18 2.42, Si110 2.46", "Si110": "Cl113 2.07, Si2 2.46, Si6 2.46, Si4 2.46, Si16 2.64", "H112": "Si3 1.49", "Cl113": "Si110 2.07"}, "loewdin_charges_e": {"Si3": 0.16, "Si4": 0.02, "Si110": 0.41, "H112": -0.04, "Cl113": -0.22, "mean of all atoms": 0.04}, "gap_eV": {"r²SCAN+rVV10": 0.72, "HSE06-D3(BJ)": 1.03}, "band_edges_from_the_vacuum_eV": {"r²SCAN+rVV10": {"highest_filled": -5.2, "lowest_empty": -4.48}, "HSE06-D3(BJ)": {"highest_filled": -5.35, "lowest_empty": -4.32}}, "dipole_e_Å": -0.31}, {"state": "the path's start", "is": "a minimum", "energy_eV": 0.0, "lengths_Å": {"Cl113–H112": 4.81, "Si3–H112": 1.49, "Si110–Cl113": 2.07, "Si110–Si4": 2.46}}, {"state": "the path's end", "is": "a minimum", "energy_eV": 2.28, "lengths_Å": {"Cl113–H112": 1.39, "Si3–H112": 2.06, "Si110–Cl113": 3.34, "Si110–Si4": 2.49}, "stiff_vibrations_per_cm": [1545], "bonded_neighbours_Å": {"Si3": "Si15 2.34, Si14 2.35, Si17 2.35", "Si4": "Si16 2.39, Si13 2.40, Si18 2.40, Si110 2.49", "Si110": "Si16 2.43, Si6 2.45, Si2 2.45, Si4 2.49", "H112": "Cl113 1.39", "Cl113": "H112 1.39"}, "loewdin_charges_e": {"Si3": -0.15, "Si4": 0.07, "Si110": 0.2, "H112": 0.17, "Cl113": -0.28, "mean of all atoms": 0.04}, "gap_eV": {"r²SCAN+rVV10": 0.8, "HSE06-D3(BJ)": 1.12}, "dipole_e_Å": -0.52}, {"state": "the surface after the step", "is": "a minimum", "lengths_Å": {"Si110–Si4": 2.47}, "bonded_neighbours_Å": {"Si3": "Si14 2.35, Si17 2.35, Si15 2.35", "Si4": "Si16 2.39, Si13 2.40, Si18 2.40, Si110 2.47", "Si110": "Si16 2.40, Si2 2.47, Si4 2.47, Si6 2.47"}, "loewdin_charges_e": {"Si3": -0.18, "Si4": 0.07, "Si110": 0.15, "mean of all atoms": 0.04}, "gap_eV": {"r²SCAN+rVV10": 0.79, "HSE06-D3(BJ)": 1.11}, "band_edges_from_the_vacuum_eV": {"r²SCAN+rVV10": {"highest_filled": -5.12, "lowest_empty": -4.32}, "HSE06-D3(BJ)": {"highest_filled": -5.24, "lowest_empty": -4.13}}, "dipole_e_Å": -0.23}, {"state": "the leaving gas", "is": "a molecule of HCl", "lengths_Å": {"Cl113–H112": 1.28}, "stiff_vibrations_per_cm": [2970], "bonded_neighbours_Å": {"H112": "Cl113 1.28", "Cl113": "H112 1.28"}, "loewdin_charges_e": {"H112": 0.28, "Cl113": -0.19, "mean of all atoms": 0.05}, "homo_lumo_gap_eV": {"r²SCAN+rVV10": 7.77, "HSE06-D3(BJ)": 8.29}}]}, "structures": {"about": "Positions in Å of the reacting groups and the atoms that hold them, with the vacuum along +z. The slab is periodic in its plane, so two bonded atoms may be printed a cell apart. The minima and saddles are r²SCAN+rVV10's.", "the path's start": "Si2 9.01 0.17 17.65; Si3 5.55 1.92 17.77; Si4 12.01 1.92 17.65; Si6 9.01 3.68 17.65; Si13 13.20 -0.10 17.08; Si14 6.68 0.02 17.03; Si15 3.34 1.92 17.01; Si16 9.99 1.92 16.41; Si17 6.68 3.83 17.03; Si18 13.20 3.94 17.08; Si110 9.99 1.92 19.05; H112 5.53 1.92 19.26; Cl113 9.97 1.92 21.12", "the path's end": "Si2 8.93 0.10 17.58; Si3 5.54 1.92 18.07; Si4 12.08 1.92 17.59; Si6 8.93 3.75 17.57; Si13 13.23 -0.12 17.06; Si14 6.60 0.10 17.04; Si15 3.43 1.93 17.05; Si16 9.98 1.93 16.45; Si17 6.60 3.75 17.03; Si18 13.23 3.97 17.07; Si110 9.94 1.93 18.87; H112 6.45 2.05 19.91; Cl113 7.35 2.17 20.97"}, "run_times": ["relaxations with the learned potential PET-MAD and D3(BJ) (113 atoms): 26 s on 8 vCPUs (Intel Xeon).", "search for the step's paths with the learned potential PET-MAD and D3(BJ) (113 atoms): 635 s on 16 vCPUs (AMD EPYC).", "r²SCAN+rVV10 relaxation in our DFT code, with the learned potential PET-MAD choosing the steps, 3 runs (111 to 113 atoms): 49 to 79 s each on 16 vCPUs (AMD EPYC).", "r²SCAN+rVV10 single point in our DFT code, with a search for lower electronic states, 6 runs (111 to 113 atoms): 117 to 469 s each on 16 vCPUs (AMD EPYC, Intel Xeon).", "r²SCAN+rVV10 search for saddles and their ends in our DFT code, with the learned potential PET-MAD choosing the steps (113 atoms): 2,439 s on 16 vCPUs (Intel Xeon).", "r²SCAN+rVV10 relaxation of a molecule in our DFT code, with the learned potential PET-MAD choosing the steps (2 atoms): 29 s on 8 vCPUs (AMD EPYC).", "r²SCAN+rVV10 single point of a molecule in our DFT code, with a search for lower electronic states (2 atoms): 25 s on 8 vCPUs (AMD EPYC).", "rev-vdW-DF2 single point of a molecule in our DFT code, with a search for lower electronic states (2 atoms): 13 s on 8 vCPUs (Intel Xeon).", "RPBE single point of a molecule in our DFT code, with a search for lower electronic states (2 atoms): 7 s on 8 vCPUs (Intel Xeon).", "HSE06-D3(BJ) single point of a molecule in our DFT code, with a search for lower electronic states (2 atoms): 12 s on 8 vCPUs (Intel Xeon).", "rev-vdW-DF2 single point in our DFT code, with a search for lower electronic states (113 atoms): 229 s on 16 vCPUs (Intel Xeon).", "RPBE single point in our DFT code, with a search for lower electronic states (113 atoms): 111 s on 16 vCPUs (AMD EPYC).", "HSE06-D3(BJ) single point in our DFT code, with a search for lower electronic states (113 atoms): 20 s on one H200.", "rev-vdW-DF2 single points on 2 structures in our DFT code, with a search for lower electronic states (113 atoms): 300 s on 16 vCPUs (AMD EPYC).", "RPBE single points on 2 structures in our DFT code, with a search for lower electronic states (113 atoms): 245 s on 16 vCPUs (AMD EPYC).", "HSE06-D3(BJ) single points on 2 structures in our DFT code, with a search for lower electronic states (113 atoms): 42 s on one H200.", "r²SCAN+rVV10 force constants by finite differences in our DFT code, 3 runs (111 to 113 atoms): 535 to 1,237 s each on 16 vCPUs (AMD EPYC).", "r²SCAN+rVV10 force constants by finite differences in our DFT code (2 atoms): 32 s on 8 vCPUs (Intel Xeon)."]}